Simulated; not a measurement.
{"title": "an adsorbed Al atom taking Cl from the terrace, and leaving as AlCl, on RuAl(110) with 1 Cl on the cell's terrace", "sort": "a metal adatom's uptake of a ligand, and its desorption", "process": "chemical etching, by neutral molecules or atoms in a vacuum, with no ions, light or solvent", "equation": "*Al + *Cl → AlCl(g)", "notation": "A star marks an atom or group that is bound to the metal, and (g) one molecule in the gas. The adatom is written with every ligand that touches it, whether or not that also touches the terrace.", "surface": "RuAl(110), with one Al adatom as *Al, and 1 further Cl on the terrace in each cell (1.0 per nm²). A learned potential relaxed 240 arrangements, and DFT 3 of the lowest that have just those ligands on the adatom, a further Cl near it and a whole terrace. The lowest that kept those ligands and the terrace in DFT is used, and another form may be lower.", "series": [{"series": "A metal's adatom takes a ligand from the terrace and desorbs (the element that it takes: Cl; the atoms of that element that it already has: 0; its other ligands, which are O atoms: 0; the atoms of that element on the cell's terrace: 1)", "what_changes": "the metal and its face", "here": "Al on RuAl(110)"}, {"series": "A metal's adatom takes a ligand from the terrace and desorbs (the metal and its face: Al on RuAl(110); the atoms of that element that it already has: 0; its other ligands, which are O atoms: 0; the atoms of that element on the cell's terrace: 1)", "what_changes": "the element that it takes", "here": "Cl"}, {"series": "A metal's adatom takes a ligand from the terrace and desorbs (the metal and its face: Al on RuAl(110); the element that it takes: Cl; its other ligands, which are O atoms: 0; the atoms of that element on the cell's terrace: 1)", "what_changes": "the atoms of that element that it already has", "here": 0}], "method": {"slab": "The slab was cut from the bulk crystal, with 4 atomic layers. The lowest 2 are held at the bulk's places. For this record DFT relaxed all but the 32 held atoms of the slab's 66 (Al₃₃Ru₃₂Cl), in a periodic cell of 11.91 by 10.31 Å at 125° (1.00 nm²) that is 22.5 Å high.", "dft": "Plane-wave PAW DFT, with a cutoff of 510 eV (around which the plane waves fade out), a 3×3 mesh of k-points centred on Γ, Gaussian smearing of 0.2 eV and a dipole correction. Each gas is one molecule in a box, at the same cutoff. Structures were converged on r²SCAN+rVV10's own forces, to 0.03 eV/Å unless a doubt says otherwise, by our optimiser, in which a learned potential only chooses the next point. Each energy is then a single point with a search for lower electronic states, magnetic ones included. The values in rev-vdW-DF2 and RPBE are such single points on r²SCAN+rVV10's structures, and not those methods' own minima or saddles. RPBE has no dispersion term, so can put a state that dispersion binds, as it does a large adsorbed molecule, far too high.", "search": "Paths were searched with the potential PET-MAD (PET-MAD-S 1.6, learned from r²SCAN without spin), with D3(BJ) added. From 2 choices of reacting atoms it relaxed 95 poses with the bonds half made, tried to climb from 1 of them to saddles, and drove the bonds from 10 other starts, and found 11 paths, repeats included. The choices were of these sorts: with Cl pulled along the terrace; with Cl pulled off the terrace. 2 of the lowest paths were then tried in DFT. The record gives the lowest, preferring those without side reactions. Each saddle has a negative curvature in DFT, and was followed down on both sides. A lower path, or another reaction altogether, may exist. Beside those counts, a second search from 21 new starts, with another learned potential, offered DFT one further path. Lastly, a learned potential tried 114 hops, turns and uptakes, in search of a lower route, with any minima that the terrace's symmetry or an exchange of like atoms relates taken as one. That gave none.", "zero_point_terms": "They are harmonic, from the vibrations of 8 atoms at and around the reacting bonds, with all the others held."}, "known_errors": ["This sort of step hasn't been checked against measurements. In a related check of 14 measured bonds of H, O, Cl and I atoms to metals, r²SCAN+rVV10 overbound by a mean 12% (28% in the four with a halogen), where RPBE erred by 5%.", "In 25 such steps whose site and path were searched again, from other seeds and harder, the barrier moved by a mean 0.09 eV (16%). It fell by 0.1 to 0.2 eV in four, and rose by 0.1 to 0.5 eV in six. ", "Energies are electronic ones, extrapolated to no smearing, with no zero-point, thermal or entropy terms and no spin–orbit coupling. They hold for this slab and coverage, and the slab's size wasn't varied for this case.", "The adatom stands for one that a step edge, an ion or earlier etching has supplied, and the cost of making it isn't included. Real metals often etch through a thicker reacted layer, or as dimers and trimers, which weren't calculated."], "doubts": ["Some of these results are doubtful; see the notes after them."], "reacting_bonds": {"mechanism_searched": "The adatom binds one more Cl, which may also stay bound to the terrace. The path ends at the adsorbed AlCl, if that has a minimum, and the desorption is then given only as an energy.", "bonds_to_form": ["Al65–Cl66"], "bonds_free_to_break_or_stay": ["Ru52–Cl66", "Ru54–Cl66"]}, "outcome": "One saddle was found on the path. The step's largest rise is from the path's end to the products apart. At the path's end the new ligand is clear of the terrace.", "values": [{"quantity": "barrier", "definition": "The energy of the saddle less that of the surface before the step.", "eV": {"r²SCAN+rVV10": 0.47, "rev-vdW-DF2": 0.42, "RPBE": 0.28}, "agreement": "The slab's 2 methods with dispersion span 0.05 eV, or 11% of r²SCAN+rVV10's value.", "zero_point_term_to_add_eV": {"r²SCAN+rVV10": -0.02}}, {"quantity": "reverse barrier", "definition": "The energy of the saddle less that of the path's end.", "eV": {"r²SCAN+rVV10": 0.76, "rev-vdW-DF2": 0.65, "RPBE": 0.95}, "agreement": "The slab's 2 methods with dispersion span 0.11 eV, or 14% of r²SCAN+rVV10's value.", "zero_point_term_to_add_eV": {"r²SCAN+rVV10": -0.02}}, {"quantity": "largest rise", "definition": "Each method's own largest rise from one state to a later one, between the reactants and the products, among the states that it calculated. In r²SCAN+rVV10 it's from the path's end to the products apart.", "eV": {"r²SCAN+rVV10": 3.49, "rev-vdW-DF2": 2.99, "RPBE": 2.6}, "agreement": "The slab's 2 methods with dispersion span 0.50 eV, or 14% of r²SCAN+rVV10's value.", "zero_point_term_to_add_eV": {"r²SCAN+rVV10": -0.05}}, {"quantity": "reaction energy", "definition": "The energy of the products apart less that of the surface before the step. It's negative where the step releases energy. The surface after was relaxed from this path's end, and may not be in its lowest form.", "eV": {"r²SCAN+rVV10": 3.21, "rev-vdW-DF2": 2.76, "RPBE": 1.93}, "agreement": "The slab's 2 methods with dispersion agree on the sign, and span 0.45 eV, or 14% of r²SCAN+rVV10's value. RPBE, without dispersion, has the same sign as r²SCAN+rVV10.", "zero_point_term_to_add_eV": {"r²SCAN+rVV10": -0.05}}, {"quantity": "reaction energy before anything leaves", "definition": "The energy of the path's end less that of the surface before the step. The path's end may not be the adsorbed product's lowest form.", "eV": {"r²SCAN+rVV10": -0.28, "rev-vdW-DF2": -0.23, "RPBE": -0.67}, "agreement": "The slab's 2 methods with dispersion agree on the sign, and span 0.05 eV, or 18% of r²SCAN+rVV10's value. RPBE, without dispersion, has the same sign as r²SCAN+rVV10.", "zero_point_term_to_add_eV": {"r²SCAN+rVV10": 0.0}}, {"quantity": "desorption energy of what leaves", "definition": "The energy of the products apart less that of the path's end. It includes the surface's relaxation afterwards, and no barrier to it was searched for. The path's end may not be the adsorbed product's lowest form.", "eV": {"r²SCAN+rVV10": 3.49, "rev-vdW-DF2": 2.99, "RPBE": 2.6}, "agreement": "The slab's 2 methods with dispersion agree on the sign, and span 0.50 eV, or 14% of r²SCAN+rVV10's value. RPBE, without dispersion, has the same sign as r²SCAN+rVV10.", "zero_point_term_to_add_eV": {"r²SCAN+rVV10": -0.05}}], "rate_constants": {"about": "log₁₀ of rates in s⁻¹ over one saddle at one site, by harmonic transition-state theory. Each takes its method's energies, and r²SCAN+rVV10's quantum vibrations of the atoms that the zero-point terms cover, with those under 50 cm⁻¹ raised to that. The spread is that of the methods with dispersion. It isn't the whole error, since tunnelling, other paths, anharmonic motion and the other atoms' entropy are left out. None is given where a barrier is too low for the theory, or from a molecule that the method binds by under 3kT. They haven't been checked against measurements, and aren't rates of growth or etching.", "tables": [{"of": "From the surface before the step over the saddle. The products lie above this saddle, so the whole step can be far slower.", "rates": [{"celsius": 25, "log10_per_second": {"r²SCAN+rVV10": 5.1, "rev-vdW-DF2": 6.0, "RPBE": 8.4}, "spread_in_decades": 0.9}, {"celsius": 250, "log10_per_second": {"r²SCAN+rVV10": 8.6, "rev-vdW-DF2": 9.1, "RPBE": 10.4}, "spread_in_decades": 0.5}, {"celsius": 600, "log10_per_second": {"r²SCAN+rVV10": 10.4, "rev-vdW-DF2": 10.7, "RPBE": 11.5}, "spread_in_decades": 0.3}]}, {"of": "Backwards from the path's end over the saddle.", "rates": [{"celsius": 25, "log10_per_second": {"r²SCAN+rVV10": -0.2, "rev-vdW-DF2": 1.5, "RPBE": -3.5}, "spread_in_decades": 1.7}, {"celsius": 250, "log10_per_second": {"r²SCAN+rVV10": 5.2, "rev-vdW-DF2": 6.2, "RPBE": 3.4}, "spread_in_decades": 1.0}, {"celsius": 600, "log10_per_second": {"r²SCAN+rVV10": 8.1, "rev-vdW-DF2": 8.7, "RPBE": 7.0}, "spread_in_decades": 0.6}]}]}, "notes": ["A separate search found no form of the adsorbed product that lies more than 0.05 eV below the path's end in r²SCAN+rVV10.", "In rev-vdW-DF2 the atoms' moments differ much from r²SCAN+rVV10's in the surface before the step, the saddle, the path's end and the surface after the step.", "In RPBE the atoms' moments differ much from r²SCAN+rVV10's in the surface before the step, the saddle, the path's end and the surface after the step."], "states": {"about": "All of these are r²SCAN+rVV10's, unless a key names another method. An atom's number is its place in the cell, and a bonded neighbour is any atom within about 1.3 times the sum of the covalent radii, which at a saddle can be a mere contact. Energies count from the surface before the step, with any arriving gas far away. An imaginary wavenumber is from DFT's curvature along a direction that the optimiser's model gave, so its size is a lower limit. Atoms' moments are Hirshfeld's. Where a molecule has no bound empty level, its LUMO is a state of its box. A d band's centre is taken from 10 eV below the Fermi level to 5 eV above. The dipole is the whole cell's, and is positive where its positive end is on top.", "in_order": [{"state": "the surface before the step", "is": "a minimum", "energy_eV": 0.0, "lengths_Å": {"Al65–Cl66": 3.59, "Ru52–Cl66": 2.47, "Ru54–Cl66": 2.47}, "bonded_neighbours_Å": {"Ru52": "Cl66 2.47, Al58 2.52, Al44 2.59, Al60 2.59, Al63 2.59, Al42 2.63, Al57 2.67, Ru54 2.94, Ru50 2.98, Ru37 3.00, Ru36 3.04", "Ru54": "Cl66 2.47, Al62 2.52, Al44 2.59, Al60 2.59, Al59 2.59, Al46 2.64, Al57 2.66, Ru52 2.94, Ru56 2.98, Ru39 3.00, Ru38 3.04", "Al65": "Ru49 2.39, Ru51 2.39, Al57 2.78, Al64 2.82", "Cl66": "Ru54 2.47, Ru52 2.47, Al57 2.50"}, "bader_charges_e": {"Ru52": -1.6, "Ru54": -1.6, "Al65": 1.12, "Cl66": -0.65}, "moments_muB": {"cell": 0.35, "Ru52": -0.25, "Ru54": -0.24, "Al65": -0.01, "Cl66": -0.03}, "work_function_eV": 4.71, "d_band_centres_from_the_fermi_level_eV": {"Ru52": -1.29, "Ru54": -1.29}, "cell's_moment_by_method_muB": {"r²SCAN+rVV10": 0.3, "rev-vdW-DF2": 0.0, "RPBE": 0.0}, "dipole_e_Å": 0.07}, {"state": "the path's start", "is": "a minimum", "energy_eV": 0.0, "lengths_Å": {"Al65–Cl66": 3.58, "Ru52–Cl66": 2.47, "Ru54–Cl66": 2.47}}, {"state": "the saddle", "is": "a saddle", "energy_eV": 0.47, "lengths_Å": {"Al65–Cl66": 2.41, "Ru52–Cl66": 3.16, "Ru54–Cl66": 3.18}, "angles_deg": {"Ru52–Cl66–Al65": 107, "Ru54–Cl66–Al65": 107}, "imaginary_wavenumber_per_cm": 97, "bonded_neighbours_Å": {"Ru52": "Al58 2.54, Al44 2.57, Al60 2.58, Al57 2.59, Al63 2.59, Al42 2.60, Ru54 2.88, Ru37 2.95, Ru36 3.02, Ru50 3.05", "Ru54": "Al62 2.54, Al44 2.57, Al60 2.58, Al57 2.59, Al59 2.59, Al46 2.60, Ru52 2.88, Ru39 2.95, Ru38 3.02, Ru56 3.05", "Al65": "Cl66 2.41, Ru49 2.43, Ru51 2.43, Al57 2.61, Al64 3.07", "Cl66": "Al65 2.41, Al57 2.61"}, "bader_charges_e": {"Ru52": -1.75, "Ru54": -1.75, "Al65": 1.44, "Cl66": -0.82}, "moments_muB": {"cell": 0.1, "Ru52": -0.25, "Ru54": -0.25, "Al65": -0.04, "Cl66": -0.01}, "work_function_eV": 4.76, "dipole_e_Å": 0.04}, {"state": "the path's end", "is": "a minimum", "energy_eV": -0.28, "lengths_Å": {"Al65–Cl66": 2.09, "Ru52–Cl66": 5.96, "Ru54–Cl66": 5.96}, "bonded_neighbours_Å": {"Ru52": "Al58 2.56, Al44 2.57, Al63 2.57, Al42 2.58, Al60 2.59, Al57 2.60, Ru54 2.94, Ru37 2.97, Ru36 2.97, Ru50 3.01", "Ru54": "Al62 2.56, Al44 2.57, Al59 2.57, Al46 2.58, Al60 2.59, Al57 2.60, Ru52 2.94, Ru39 2.97, Ru38 2.97, Ru56 3.01", "Al65": "Cl66 2.09, Ru49 2.44, Ru51 2.44, Al64 2.83, Al57 2.83", "Cl66": "Al65 2.09"}, "bader_charges_e": {"Ru52": -1.83, "Ru54": -1.83, "Al65": 1.87, "Cl66": -0.83}, "moments_muB": {"cell": 0.81, "Ru52": -0.25, "Ru54": -0.25, "Al65": 0.0, "Cl66": 0.0}, "work_function_eV": 5.28, "dipole_e_Å": -0.25, "other_bonds_since_the_reactants": "Al57–Cl66 parted"}, {"state": "the surface after the step", "is": "a minimum", "bonded_neighbours_Å": {"Ru52": "Al42 2.58, Al44 2.58, Al63 2.58, Al60 2.58, Al58 2.58, Al57 2.58, Ru36 2.97, Ru37 2.97, Ru54 2.98, Ru50 2.98", "Ru54": "Al44 2.58, Al46 2.58, Al59 2.58, Al60 2.58, Al62 2.58, Al57 2.58, Ru38 2.97, Ru39 2.97, Ru52 2.98, Ru56 2.98"}, "bader_charges_e": {"Ru52": -1.83, "Ru54": -1.83}, "moments_muB": {"cell": 0.0, "Ru52": -0.3, "Ru54": -0.3}, "work_function_eV": 4.83, "cell's_moment_by_method_muB": {"r²SCAN+rVV10": 0.0, "rev-vdW-DF2": 0.0, "RPBE": 0.0}, "dipole_e_Å": 0.0}, {"state": "the leaving gas", "is": "a molecule of AlCl", "lengths_Å": {"Al65–Cl66": 2.14}, "bonded_neighbours_Å": {"Al65": "Cl66 2.14", "Cl66": "Al65 2.14"}, "bader_charges_e": {"Al65": 0.85, "Cl66": -0.85}, "homo_lumo_gap_eV": {"r²SCAN+rVV10": 3.99}}]}, "structures": {"about": "Positions in Å of the reacting groups and the atoms that hold them, with the vacuum along +z. The minima and saddles are r²SCAN+rVV10's. The slab is periodic in its plane, so two bonded atoms may be printed a cell apart.", "the path's start": "Ru49 2.91 4.18 12.32; Ru51 6.02 4.18 12.32; Ru52 3.00 8.46 12.36; Ru54 5.94 8.46 12.36; Al57 4.47 6.24 12.25; Al64 4.47 2.08 12.26; Al65 4.46 4.19 14.13; Cl66 4.47 7.77 14.22", "the saddle": "Ru49 2.90 4.21 12.32; Ru51 6.03 4.21 12.33; Ru52 3.02 8.46 12.31; Ru54 5.91 8.46 12.31; Al57 4.47 6.31 12.17; Al64 4.47 2.15 12.31; Al65 4.46 4.61 14.14; Cl66 4.45 6.96 14.70", "the path's end": "Ru49 2.90 4.21 12.33; Ru51 6.03 4.21 12.33; Ru52 2.99 8.43 12.29; Ru54 5.94 8.43 12.29; Al57 4.47 6.29 12.27; Al64 4.47 2.13 12.27; Al65 4.46 4.21 14.19; Cl66 4.47 4.25 16.29"}, "notes_on_the_results": {"doubts": ["In r²SCAN+rVV10 this slab is slightly lower with weak magnetic moments, which may be an artefact of the functional."]}, "run_times": ["search for an adatom's site with the learned potential PET-MAD and D3(BJ), 2 runs (66 atoms): 222 to 348 s each on 16 vCPUs (AMD EPYC, Intel Xeon).", "r²SCAN+rVV10 relaxation, with the learned potential PET-MAD choosing the steps, 6 runs (64 to 66 atoms): 111 to 619 s each on 16 vCPUs (AMD EPYC, Intel Xeon).", "r²SCAN+rVV10 single point, with a search for lower electronic states, 9 runs (64 to 66 atoms): 772 to 2,284 s each on 16 vCPUs (AMD EPYC, Intel Xeon).", "r²SCAN+rVV10 relaxations of a molecule in the DFT code, from several shapes and spins (2 atoms): 16 s on 8 vCPUs (AMD EPYC).", "search for the step's paths with the learned potential PET-MAD and D3(BJ) (66 atoms): 372 s on 16 vCPUs (AMD EPYC).", "starts for a second search with the learned potential PET-MAD and D3(BJ) (66 atoms): 132 s on 8 vCPUs (AMD EPYC).", "searches for saddles and their ends with a learned potential, and not DFT, 6 runs (66 atoms): 11 to 52 s each on one shared H100.", "single points on a second search's paths with the learned potential PET-MAD and D3(BJ) (66 atoms): 25 s on 4 vCPUs (AMD EPYC).", "r²SCAN+rVV10 search for saddles and their ends in the DFT code, with the learned potential PET-MAD choosing the steps (66 atoms): 3,374 s on 16 vCPUs (Intel Xeon).", "r²SCAN+rVV10 relaxation of a molecule in the DFT code, with the learned potential PET-MAD choosing the steps, 2 runs (2 atoms): 16 to 18 s each on 8 vCPUs (AMD EPYC, Intel Xeon).", "r²SCAN+rVV10 single point of a molecule in the DFT code, with a search for lower electronic states, 2 runs (2 atoms): 20 to 28 s each on 8 vCPUs (AMD EPYC, Intel Xeon).", "rev-vdW-DF2 single point of a molecule in the DFT code, with a search for lower electronic states (2 atoms): 10 s on 8 vCPUs (AMD EPYC).", "RPBE single point of a molecule in the DFT code, with a search for lower electronic states (2 atoms): 5 s on 8 vCPUs (AMD EPYC).", "rev-vdW-DF2 single point, with a search for lower electronic states, 2 runs (66 atoms): 126 to 148 s each on 16 vCPUs (AMD EPYC).", "RPBE single point, with a search for lower electronic states, 2 runs (66 atoms): 137 to 200 s each on 16 vCPUs (AMD EPYC, Intel Xeon).", "rev-vdW-DF2 single points on 3 structures in the DFT code, with a search for lower electronic states (66 atoms): 428 s on 16 vCPUs (AMD EPYC).", "RPBE single points on 3 structures in the DFT code, with a search for lower electronic states (66 atoms): 403 s on 16 vCPUs (AMD EPYC).", "r²SCAN+rVV10 force constants by finite differences in the DFT code, 4 runs (64 to 66 atoms): 1,106 to 2,288 s each on 16 vCPUs (AMD EPYC).", "r²SCAN+rVV10 force constants by finite differences in the DFT code (2 atoms): 21 s on 8 vCPUs (AMD EPYC).", "relaxations with a learned potential, and not DFT (66 atoms): 1 s on one shared H100."]}